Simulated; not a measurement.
{"formula": "Pt2Ag4Au3", "space_group": "P-1", "property": "relaxed structure and formation energy", "method": {"name": "r²SCAN", "program": "dft", "known_error": "On alloys and other crystals with few anions or none in our tests, it missed measured formation enthalpies by 0.05 eV per atom and volumes by 1.5% on average. Its competing phases and elements may have used any of our builds. Put on one zero, their energies agreed within 0.13 meV per atom in nine of ten, but about one magnetic run in fifty ended in another state."}, "notes": ["A learned potential took the relaxation's first steps, and DFT finished it. No distortion of lower symmetry was looked for, except any that an order of spins or orbitals brings, so the crystal may be unstable against one.", "The values with spin–orbit coupling rest on a further run, with no atom moved. All the others leave it out.", "The hull is built from a list of measured and predicted phases of these elements, in the same method. Most of those were relaxed by a learned potential and then loosely by DFT, which in a few left the potential's cell as it was.", "In our tests the cohesive energies of 22 transition metals missed by 0.4 eV per atom on average, and a compound carries its elements' errors in proportion.", "The states at the Fermi level are averaged over about 0.1 eV.", "A label such as Ag1 counts that element's sites, in the structure's order.", "The formation energy is relative to fcc Pt, fcc Ag and fcc Au.", "Our list of phases has no other structure of this formula, so none was compared."], "structure": {"cell": {"a": 4.971, "b": 4.978, "c": 7.034, "alpha": 90.11, "beta": 88.93, "gamma": 60.28}, "sites": [["Pt", "2i", 0.3366, 0.6654, 0.6654], ["Ag", "2i", 0.0003, 0.3348, 0.6663], ["Ag", "2i", 0.3347, 0.3355, 0.0002], ["Au", "1a", 0, 0, 0], ["Au", "2i", 0.3316, 0.9976, 0.3335]], "relaxed_in": "r²SCAN", "before_relaxation": {"source": "a calculated one from the Alexandria database", "space_group": "P-1", "cell": {"a": 4.989, "b": 5.021, "c": 7.147, "alpha": 89.9, "beta": 87.91, "gamma": 60.51}, "sites": [["Pt", "2i", 0.3381, 0.6664, 0.665], ["Ag", "2i", 0.001, 0.3352, 0.6661], ["Ag", "2i", 0.3353, 0.3355, 0.0002], ["Au", "1a", 0, 0, 0], ["Au", "2i", 0.3298, 0.9967, 0.3334]]}}, "values": {"formation_energy_eV_per_atom": -0.042, "energy_above_hull_meV_per_atom": 34, "cohesive_energy_eV_per_atom": 3.72, "band_gap_eV": 0.0, "states_at_fermi_level_per_eV_per_atom": 0.3, "unenhanced_sommerfeld_coefficient_mJ_per_K2_per_mol_of_atoms": 0.71, "density_g_per_cm3": 15.52, "volume_Å3_per_atom": 16.79, "magnetic_order": "none", "formation_energy_with_spin_orbit_eV_per_atom": -0.032, "band_gap_with_spin_orbit_eV": 0.0, "states_at_fermi_level_with_spin_orbit_per_eV_per_atom": 0.33, "dimensions_of_bonding": 3, "is_polar": false, "nearest_neighbours_Å": {"Pt–Pt": 2.82, "Ag–Ag": 2.84, "Ag–Au": 2.85, "Pt–Au": 2.86}, "neighbours": {"Pt": "1 Pt at 2.82 Å, 5 Au (2 at 2.86, 1 at 2.87 and 2 at 2.88 Å) and 6 Ag at 2.87 to 2.90 Å [cuboctahedron]", "Ag1": "3 Ag (1 at 2.85, 1 at 2.86 and 1 at 2.90 Å), 5 Au at 2.85 to 2.89 Å and 4 Pt (2 at 2.87, 1 at 2.89 and 1 at 2.90 Å) [cuboctahedron]", "Ag2": "5 Ag at 2.84 to 2.90 Å, 5 Au at 2.85 to 2.89 Å and 2 Pt at 2.88 and 2.89 Å [cuboctahedron]", "Au1": "2 Pt at 2.86 Å, 8 Ag (4 at 2.87 and 4 at 2.88 Å) and 2 Au at 2.89 Å [cuboctahedron]", "Au2": "6 Ag at 2.85 to 2.89 Å, 4 Pt (1 at 2.86, 1 at 2.87 and 2 at 2.88 Å) and 2 Au at 2.89 and 2.91 Å [cuboctahedron]"}, "lowest_mixture_of_other_formulas": [{"formula": "Ag2Au3", "space_group": "P4/m", "share_of_atoms": 0.556, "formation_energy_eV_per_atom": -0.071, "structure_is_from": "OQMD"}, {"formula": "PtAg", "space_group": "R-3m", "share_of_atoms": 0.444, "formation_energy_eV_per_atom": -0.082, "structure_is_from": "the Materials Project"}], "energy_above_that_mixture_meV_per_atom": 34}, "notes_on_the_results": {"notes": ["No lower state came from starting with parallel spins."]}, "run_times": {"relaxation_and_ground_state": ["The learned potential PET-MAD, first guess at the structure, which DFT may not use (9 atoms): 13 s on 4 vCPUs (AMD EPYC).", "r²SCAN single point, 2 runs (9 atoms): 27 s (75 k-points, spin-polarised) and 32 s (224 k-points, light settings) on 4 vCPUs (Intel Xeon).", "r²SCAN single point, 3 runs (9 atoms): from 6 s (224 k-points, spin-polarised, light settings) to 58 s (600 k-points) on 16 vCPUs, summing to 88 s.", "r²SCAN relaxation, 2 runs (9 atoms): 14 s (288 k-points, 6 steps) and 30 s (600 k-points, 4 steps) on 16 vCPUs.", "r²SCAN single point with band energies (9 atoms, 320 k-points, bands at 764 k-points): 15 s on 16 vCPUs (AMD EPYC).", "r²SCAN single point with density of states (9 atoms, 120 k-points, 960-point k-mesh for the density of states): 19 s on 16 vCPUs (Intel Xeon).", "r²SCAN+SOC single point with density of states (9 atoms, 120 k-points, 960-point k-mesh for the density of states): 93 s on 16 vCPUs (Intel Xeon).", "Together these used 74 vCPU-minutes."]}}